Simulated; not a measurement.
{"formula": "SrLa3Ir8", "space_group": "R3m", "property": "Bader charges", "method": {"name": "r²SCAN, with Bader's analysis of the density", "program": "our DFT code", "known_error": "In our tests on over 100 crystals, our DFT code's and VASP's mean charges of an element differed by 0.01 e in the median, and by about 0.3 e at most, in perchlorates, where our DFT code's match a calculation with all the electrons."}, "notes": ["A Bader charge is not an oxidation state: in a salt it's usually smaller, and in an alloy it also counts how the atoms share the space.", "Our own script averages the atoms' charges, and gives any maximum of the density on a bond between two like atoms of a non-metal or metalloid to those atoms.", "Electrons between the atoms, as in an electride, count as an atom's unless the density has a maximum there.", "The values leave out spin–orbit coupling."], "structure": {"cell": {"a": 5.445, "c": 26.697}, "sites": [["Sr", "3a", 0, 0, 0], ["La", "3a", 0, 0, 0.1239], ["La", "3a", 0, 0, 0.5009], ["La", "3a", 0, 0, 0.627], ["Ir", "3a", 0, 0, 0.313], ["Ir", "3a", 0, 0, 0.8129], ["Ir", "9b", 0.166, 0.834, 0.3967], ["Ir", "9b", 0.1672, 0.8328, 0.8958]], "relaxed_in": "r²SCAN", "starting_structure": "a calculated one from the Alexandria database"}, "values": {"mean_charges_e": {"Sr": 1.31, "La": 1.51, "Ir": -0.73}, "mean_basin_volumes_Å3": {"Sr": 15.4, "La": 18.8, "Ir": 19.6}}, "ground_state": {"method": "r²SCAN", "program": "our DFT code", "energy_above_hull_meV_per_atom": 7, "magnetic_order": "none"}, "run_times": {"this_property": ["Our DFT code, r²SCAN single point with Bader charges (12 atoms, 500 k-points): 61 s on 4 vCPUs (AMD EPYC)."]}}